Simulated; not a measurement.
{"formula": "LiPaCl5", "space_group": "C2/c", "property": "orbital make-up of the electronic states", "method": {"name": "r²SCAN+rVV10, with Löwdin's projections of the states", "program": "our DFT code", "known_error": "In our tests on 61 crystals, our DFT code and VASP agreed within 0.05 eV on a centre and 1 point on a share nine times in ten, but another choice of orbitals often changes a share by 10 to 60% of itself, and typically moves a centre by 0.1 eV, or by 0.3 for an early metal's d and 0.7 for a metal's p."}, "notes": ["Our DFT code projects the states on free atoms' orbitals, made orthogonal by Löwdin's method, and our own script averages over energy, so counts and shares are approximate.", "A shell's centre is the mean energy of the middle 80% of its filled states, over all its element's atoms, and its marks are the means around their 10% and 90% points. Its count includes its share of the bonds, so a formally empty shell has one too.", "Energies are from the valence-band top, and states are counted down to −12 eV, or −17 for Pa 6d and Cl 3p. A shell may have gaps between its marks, so its centre is a mean and needn't be a level. Weight in a distant band can pull a mark far out, and the centre too.", "In reality the 5f states of Pa are much changed by spin–orbit coupling and by correlation, which are left out, so their figures are only a rough guide.", "The shares of the highest filled and the lowest empty state are means over any states that are degenerate with them. Those within 0.3 eV can differ, since a flatter band nearby can outweigh that state.", "The rest of the states lies in shells that aren't named, such as most elements' outer s, or in no orbital, as between the atoms. Most metals' empty p shells aren't projected on, so their neighbours' counts and shares take in part of that weight.", "The d shell of Pa is wide enough to take in part of the neighbours' states, so its weight in the filled states can be too high.", "The remaining notes are on the crystal's structure and ground state.", "Few compounds of Pa have been made, so a missing competing phase is likelier than usual.", "A partly filled 5f shell has several states in r²SCAN, and a calculation can end in one that is up to 0.1 eV per atom above the lowest, with another gap and another ranking of the magnetic orders.", "r²SCAN puts the filled 5f levels of protactinium too high and the empty ones too low, so the real gap may be much wider than r²SCAN's, as it was by 1.5 to 2 eV in our tests of three dioxides.", "With spin–orbit coupling a gap in r²SCAN+rVV10 is usually too narrow, so it needn't be nearer the real one than the gap without.", "r²SCAN+rVV10 can choose the wrong magnetic order, or give one to a crystal that really has none."], "caution": "The crystal's structure or ground state is in some doubt; see the notes after the results.", "values": {"filled_shells": {"Pa 6d": {"electrons_per_atom": 2.1, "centre_eV": null, "lower_mark_eV": null, "upper_mark_eV": -3.8}, "Pa 5f": {"electrons_per_atom": 1.8, "centre_eV": -1.54, "lower_mark_eV": -4.2, "upper_mark_eV": 0.0}, "Cl 3p": {"electrons_per_atom": 5.4, "centre_eV": -3.96, "lower_mark_eV": -5.1, "upper_mark_eV": -3.1}}, "shares_within_0.3_eV_of_the_valence_band_top_percent": {"Pa 5f": 100}, "shares_within_0.3_eV_of_the_conduction_band_bottom_percent": {"Pa 5f": 89, "Cl 3p": 7, "Pa 6d": 1, "the rest": 3}, "shares_of_the_highest_filled_state_percent": {"Pa 5f": 100}, "shares_of_the_lowest_empty_state_percent": {"Pa 5f": 91, "Cl 3p": 6, "the rest": 3}}, "structure": {"cell": {"a": 10.344, "b": 9.012, "c": 10.196, "beta": 118.53}, "sites": [["Li", "4e", 0, 0.1549, 0.25], ["Pa", "4c", 0.25, 0.25, 0], ["Cl", "4e", 0, 0.6655, 0.25], ["Cl", "8f", 0.123, 0.3138, 0.1614], ["Cl", "8f", 0.1624, 0.0262, 0.4688]], "relaxed_in": "r²SCAN+rVV10", "starting_structure": "a calculated one from the Alexandria database"}, "ground_state": {"method": "r²SCAN+rVV10", "program": "our DFT code", "energy_above_hull_meV_per_atom": 71, "magnetic_order": "antiferromagnetic", "kind_of_order_is_decided_in_this_method": false}, "notes_on_the_results": {"notes": ["Part of Pa 6d lies far down, among the s bands, which pull its lower mark down to −16.3 eV, and can pull its centre too, which comes out at −6.82 eV, so neither is given as a value.", "The remaining notes are on the crystal's structure and ground state.", "The ground state's moments on protactinium are the spins alone, without the orbital moments that spin–orbit coupling brings. The real moments on protactinium, and their order, may be quite different, or they may vanish.", "The magnetic order is undecided, since the lowest states are too close to rank with confidence.", "The gap depends on the order: in r²SCAN+rVV10 and on the same k-points, another state, with a net moment of 1.0 μB per formula unit, has a gap that is 0.16 eV narrower."]}, "run_times": {"this_property": ["Our DFT code, r²SCAN+rVV10 single point with density of states (14 atoms, 4×4×4 k-mesh, 9×9×9 k-mesh for the density of states, spin-polarised): 3.5 min on 16 vCPUs (Intel Xeon)."]}}